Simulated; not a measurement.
{"formula": "BaYNiO4", "space_group": "I4mm", "property": "Bader charges", "method": {"name": "r²SCAN+U (U = 2.4 eV on Ni), with Bader's analysis of the density", "program": "our DFT code", "known_error": "In our tests on over 100 crystals, our DFT code's and VASP's mean charges of an element differed by 0.01 e in the median, and by about 0.3 e at most, in perchlorates, where our DFT code's match a calculation with all the electrons."}, "notes": ["Sites are numbered by element in the order of the structure's list, and are given only where an element's atoms differ by 0.05 e or more.", "A Bader charge is not an oxidation state: in a salt it's usually smaller, and in an alloy it also counts how the atoms share the space.", "Our own script averages the atoms' charges, and gives any maximum of the density on a bond between two like atoms of a non-metal or metalloid to those atoms.", "Electrons between the atoms, as in an electride, count as an atom's unless the density has a maximum there.", "The remaining notes are on the crystal's structure and ground state.", "r²SCAN+U can choose the wrong magnetic order, or give one to a crystal that really has none."], "caution": "The crystal's structure or ground state is in some doubt; see the notes after the results.", "structure": {"cell": {"a": 3.811, "c": 12.698}, "sites": [["Ba", "2a", 0, 0, 0], ["Y", "2a", 0, 0, 0.2811], ["Ni", "2a", 0, 0, 0.6521], ["O", "2a", 0, 0, 0.4565], ["O", "2a", 0, 0, 0.8042], ["O", "4b", 0, 0.5, 0.1646]], "relaxed_in": "r²SCAN+U (U = 2.4 eV on Ni)", "starting_structure": "a guess, made by putting other elements into a known structure and scaling its cell"}, "values": {"mean_charges_e": {"Ba": 1.53, "Y": 2.22, "Ni": 1.38, "O": -1.28}, "charges_of_unlike_sites_e": {"O1": -1.4, "O2": -1.26, "O3": -1.23}, "mean_basin_volumes_Å3": {"Ba": 20.8, "Y": 13.0, "Ni": 7.8, "O": 12.6}}, "ground_state": {"method": "r²SCAN+U", "program": "our DFT code", "energy_above_hull_meV_per_atom": 122, "magnetic_order": "ferromagnetic", "kind_of_order_is_decided_in_this_method": false}, "notes_on_the_results": {"notes": ["The remaining notes are on the crystal's structure and ground state.", "The magnetic order is undecided, since the lowest states are too close to rank with confidence.", "The Ni ions lie on a symmetry axis and, by a rough count from the net moment, may have their d level partly filled, and no run started from a Jahn–Teller distortion that alternates from ion to ion. So r²SCAN+U could have missed a gap that needs such a distortion, or an order of the orbitals or charges.", "The crystal comes out as a metal with its U, which suits insulators: a U favours moments, and an order of charges or orbitals that would open a gap can be missed."]}, "run_times": {"this_property": ["Our DFT code, r²SCAN+U single point with Bader charges (7 atoms, 972 k-points, spin-polarised): 63 s on 4 vCPUs (AMD EPYC)."]}}